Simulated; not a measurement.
{"formula": "GdMnO3", "space_group": "Pnma", "property": "relaxed structure and ground state", "method": {"name": "revPBE", "program": "dft", "in_general": "The crystal is relaxed with density functional theory in a plane-wave PAW code, using revPBE, a GGA functional, with spin. DFT starts from a learned potential's guess (PET-MAD or PET-OMat) where that lies near the starting structure, and from the starting structure too where the guess goes far. A few collinear magnetic orders are tried wherever a moment survives, and the relaxation keeps the starting symmetry unless such an order lowers it. All this is at 0 K, for perfectly ordered crystals, without zero-point energy, spin–orbit coupling, a Hubbard U or long-range dispersion forces."}, "structure": {"cell": {"a": 5.998, "b": 7.492, "c": 5.412}, "sites": [["Gd", "4c", 0.0831, 0.25, 0.4838], ["Mn", "4a", 0, 0, 0], ["O", "4c", 0.4642, 0.25, 0.609], ["O", "8d", 0.1703, 0.5517, 0.7068]], "relaxed_in": "revPBE", "starting_structure": "a measured one from the Crystallography Open Database", "before_relaxation": {"space_group": "Pnma", "cell": {"a": 5.866, "b": 7.431, "c": 5.318}, "sites": [["Gd", "4c", 0.0807, 0.25, 0.4834], ["Mn", "4a", 0, 0, 0], ["O", "4c", 0.471, 0.25, 0.603], ["O", "8d", 0.1754, 0.5508, 0.7057]]}}, "values": {"volume_Å3_per_atom": 12.16, "density_g_per_cm3": 7.1, "formation_energy_eV_per_atom": -2.461, "band_gap_eV": 0.25, "least_direct_gap_eV": 0.25, "magnetic_order": "ferrimagnetic", "net_spin_moment_μB_per_formula_unit": 3.0, "largest_atomic_spin_moment_μB": 6.79}, "measured": ["Measured at an unlisted temperature: a = 5.866 Å, b = 7.431 Å and c = 5.318 Å (Mori et al., Materials Letters 54, 238, 2002; COD 1531806). The relaxed volume is 4.9% larger. In the measured cell, the relaxed fractional coordinates put every atom within 0.06 Å of its measured place."], "notes_on_the_results": {"notes": ["Relaxed GdMnO₃: space group Pnma, 20 atoms in the primitive cell, 12.16 Å³ per atom, 7.10 g/cm³", "Neighbours: Gd has 8 O at 2.32 to 2.62 Å [1 more O at 3.29 Å]. Mn has 6 O (2 at 1.93, 2 at 1.98 and 2 at 2.31 Å) [MnO₆ octahedron, uneven bonds, angles 85 to 95°]. O1 has 2 Mn at 1.98 Å (143° apart) and 2 Gd at 2.32 and 2.38 Å. O2 has 2 Mn at 1.93 and 2.31 Å and 3 Gd (1 at 2.36, 1 at 2.58 and 1 at 2.62 Å). The shortest Gd–Mn distance is 3.13 Å, Mn–Mn 3.75 Å and Gd–Gd 3.88 Å.", "Formation energy: −2.461 eV per atom, from ferromagnetic hcp Gd (space group P6_3/mmc), α-Mn (space group I-43m, taken as ferrimagnetic, unlike the real metal) and O₂ molecules.", "Magnetism: ferrimagnetic, with a net moment of 3.00 μB per formula unit (μ₀M = 0.575 T). Spins are opposed in all of the Gd–Mn pairs at 3.13 Å and in all at 3.26 Å. The pairs of Mn spins that O bridges at over 140° are Mn–O–Mn at 3.75 Å (143°) and 4.04 Å (145°). The moments within atomic spheres, whose radii are about 0.4 of each atom's shortest bond and so grow with it, are Gd 6.79, Mn −3.17, O1 −0.04, O2 −0.07 μB.", "This is the lowest state found from 37 collinear starts. On the structure relaxed from parallel spins, rougher runs with fewer k-points give the states these energies in meV per Gd or Mn atom, by the share of pairs that are opposed: this order (none of Mn–Mn at 3.75 Å, none at 4.04 Å, none at 5.41 Å and all of Gd–Mn at 3.13 Å), −26; half of Mn–Mn at 3.75 Å, half at 4.04 Å, all at 5.41 Å and 3/4 of Gd–Mn at 3.13 Å, −22; half of Mn–Mn at 3.75 Å, half at 4.04 Å, none at 5.41 Å and 3/4 of Gd–Mn at 3.13 Å, −21; all of Mn–Mn at 3.75 Å, all at 4.04 Å, none at 5.41 Å and half of Gd–Mn at 3.13 Å, −13.8; parallel, 0. With the full k-points, and relaxed only where that promised a gain, this state lies 26 meV per Gd or Mn atom below parallel spins. Relaxing this order promised next to no gain, so its structure is the one to which the parallel start relaxed. In the rougher runs, another order has nearly this one's energy, and a gap in revPBE that is about 0.3 eV wider. The list leaves out further states, from −20 up.", "Band gap (revPBE): 0.25 eV, direct, at a point near k = (0, 0, 0.2). Both edges belong to the minority spin. Here k is in the reciprocal axes of the conventional cell."]}, "run_times": {"this_calculation": ["revPBE single point, 23 runs (20 atoms, spin-polarised): from 22 s (54 k-points, light settings) to 76 s (160 k-points) on 4 vCPUs (Intel Xeon), summing to 14 min.", "revPBE single point, 21 runs (spin-polarised): from 6 s (20 atoms, 54 k-points, light settings) to 48 s (40 atoms, 96 k-points) on 16 vCPUs, summing to 4.8 min.", "revPBE relaxation, 3 runs (spin-polarised): from 23 s (20 atoms, 72 k-points, 6 steps) to 55 s (40 atoms, 36 k-points, 6 steps) on 16 vCPUs (AMD EPYC), summing to 1.8 min.", "revPBE single point with band energies, 3 runs (20 atoms, 192 k-points, spin-polarised): from 11 s (bands at 23 k-points) to 20 s (bands at 117 k-points) on 16 vCPUs (AMD EPYC), summing to 44 s.", "Together these used 2.9 vCPU-hours."]}}